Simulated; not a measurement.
{"formula": "SrAg4In8", "space_group": "I4/mmm", "property": "phonon-limited electrical resistivity", "method": {"name": "Harmonic phonons and their coupling to the electrons by linear response in r²SCAN, without spin–orbit coupling, and then the Boltzmann equation, whose result our own script scales to the converged plasma energy", "program": "dft", "known_error": "In our tests it gave 0.35 to 1.6 times the measured resistivities of 37 compounds, and typically 0.85 times."}, "notes": ["The mesh of phonons stands for a supercell 12 Å wide. The electrons' smearing of 0.4 eV, with which the phonons were calculated, can hide a weak charge-density wave. For the sums over the Fermi surface, the phonons and their coupling were interpolated onto a much denser mesh.", "The resistivity that is given without an axis is the inverse of the conductivity's mean over directions, the mean free path is a mean too, and the plasma energy a root mean square.", "In our tests on 20 superconductors, λ in r²SCAN was typically 1.5 times the value inferred from experiment."], "caution": "Some of these results are doubtful; see the notes after them.", "values": {"resistivity_300K_microohm_cm": 24, "resistivity_by_axis_300K_microohm_cm": {"a": 25, "c": 22}, "resistivity_rise_300K_percent_per_K": 0.34, "resistivity_77K_microohm_cm": 5.4, "resistivity_of_8nm_wire_along_best_of_three_axes_300K_microohm_cm": 39, "current_weighted_mean_free_path_300K_nm": 7.5, "drude_lifetime_300K_fs": 7.4, "electronic_thermal_conductivity_by_wiedemann_franz_300K_W_per_m_K": 31, "plasma_energy_eV": 5.3, "plasma_energy_by_axis_eV": {"a": 5.2, "c": 5.4}, "root_mean_square_fermi_speed_1e6_m_per_s": 0.89, "states_of_both_spins_at_fermi_level_per_eV_per_atom": 0.31, "electron_phonon_coupling_lambda": 0.55, "transport_electron_phonon_coupling": 0.55, "phonon_energy_below_which_half_of_the_transport_coupling_lies_meV": 6.9, "phonon_energy_below_which_half_of_the_resistivity_at_77K_lies_meV": 6.4}, "structure": {"cell": {"a": 10.077, "c": 5.898}, "sites": [["Sr", "2a", 0, 0, 0], ["Ag", "8f", 0.25, 0.25, 0.25], ["In", "8i", 0.3473, 0, 0], ["In", "8j", 0.2826, 0.5, 0]], "relaxed_in": "r²SCAN", "starting_structure": "a calculated one from the Alexandria database"}, "ground_state": {"method": "r²SCAN", "program": "dft", "energy_above_hull_meV_per_atom": 28, "magnetic_order": "none"}, "notes_on_the_results": {"notes": ["In μΩ cm, the resistivity is 1207 times the transport coupling, λ_tr, over the square of the plasma energy in eV, times 0.99 for how fully 300 K excites the phonons, and times 0.99 for the rest: the current favours the states that scatter least, and the bands change within kT of the Fermi level. The rise with temperature and the value at 77 K are by Ziman's formula, which at 77 K lay 10 to 80% above the full Boltzmann equation in our tests.", "The wire is a square one along c, the best of three directions at right angles, whose walls scatter every electron diffusely. Wires in other directions may differ: in our two tests on cubic metals, they gave up to 7% more in NiAl, and about twice as much in ReO₃.", "The mean free path isn't scaled to the converged plasma energy, and its convergence with the mesh for the Fermi surface wasn't checked. With an eighth of the points on the mesh for the Fermi surface, the resistivity comes out 1% lower, and the wire's differs by 1%. The full mesh's density of states is within 3% of the converged one. The phonons' own mesh wasn't refined."]}, "run_times": {"this_property": ["r²SCAN single point, 2 runs (13 atoms): 10 s (32 k-points) and 34 s (320 k-points) on 4 vCPUs (Intel Xeon).", "r²SCAN relaxation (13 atoms, 160 k-points, 4 steps): 14 s on 16 vCPUs (Intel Xeon).", "r²SCAN DFPT electron–phonon coupling with its ground state, Boltzmann resistivity and Eliashberg equations (13 atoms, 6×6×6 k-mesh, 2×2×2 q-mesh, 14×14×14 fine k- and q-mesh): 22 min on 60 vCPUs (AMD EPYC).", "Together these used 22 vCPU-hours."]}}